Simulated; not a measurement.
{"formula": "C8H8Br2F2", "space_group": "P2_1/c", "property": "relaxed structure and formation energy", "method": {"name": "r²SCAN+rVV10", "program": "dft", "known_error": "On molecular and organic crystals with hydrogen in our tests, none with a Hubbard U, it put 14 formation energies 0.1 eV per atom below their measured enthalpies, and made volumes 5% too small, on average. Its competing phases and elements may have used any of our builds. Put on one zero, their energies agreed within 0.13 meV per atom in nine of ten, but about one magnetic run in fifty ended in another state."}, "notes": ["The hull is built from a list of measured and predicted phases of these elements, in the same method. Most of those were relaxed by a learned potential and then loosely by DFT, which in a few left the potential's cell as it was.", "The formation energy leaves out zero-point energy, which matters with so much hydrogen.", "The cohesive energy is relative to free atoms, and not to free molecules.", "An organic compound can lie far above the hull and still keep, since its bonds change only over high barriers.", "The groups are judged by their atoms' distances, and leave out bonds to metals.", "A label such as C1 counts that element's sites, in the structure's order.", "Our list of phases has no other structure of this formula, so none was compared.", "In a crystal of molecules, the gap in r²SCAN+rVV10 was typically 35 to 45% narrower than by G₀W₀ in our tests."], "structure": {"cell": {"a": 6.103, "b": 6.289, "c": 11.881, "beta": 109.32}, "sites": [["C", "4e", 0.0881, 0.0297, 0.3977], ["C", "4e", 0.1032, 0.1343, 0.608], ["C", "4e", 0.1542, 0.5603, 0.1815], ["C", "4e", 0.1947, 0.1687, 0.5058], ["H", "4e", 0.0983, 0.2241, 0.159], ["H", "4e", 0.1673, 0.1648, 0.9785], ["H", "4e", 0.2045, 0.5167, 0.8499], ["H", "4e", 0.3828, 0.1435, 0.538], ["Br", "4e", 0.3481, 0.7184, 0.6534], ["F", "4e", 0.1996, 0.5376, 0.302]], "relaxed_in": "r²SCAN+rVV10", "before_relaxation": {"source": "a measured one from the Crystallography Open Database", "space_group": "P2_1/c", "cell": {"a": 6.266, "b": 6.373, "c": 12.361, "beta": 109.76}, "sites": [["C", "4e", 0.0875, 0.0289, 0.4024], ["C", "4e", 0.0958, 0.1384, 0.6019], ["C", "4e", 0.1493, 0.5509, 0.1761], ["C", "4e", 0.1848, 0.169, 0.5058], ["H", "4e", 0.0835, 0.2321, 0.1422], ["H", "4e", 0.1577, 0.1864, 0.9804], ["H", "4e", 0.1959, 0.5133, 0.865], ["H", "4e", 0.3477, 0.1483, 0.5354], ["Br", "4e", 0.3445, 0.7358, 0.6572], ["F", "4e", 0.1883, 0.5225, 0.2919]]}}, "values": {"formation_energy_eV_per_atom": -0.19, "energy_above_hull_meV_per_atom": 263, "cohesive_energy_eV_per_atom": 4.44, "band_gap_eV": 5.04, "gap_is_direct": true, "least_direct_gap_eV": 5.04, "density_g_per_cm3": 2.33, "volume_Å3_per_atom": 10.76, "magnetic_order": "none", "covalent_groups_of_non_metals_per_formula_unit": {"C8H8Br2F2": 1}, "dimensions_of_bonding": 0, "is_polar": false, "nearest_neighbours_Å": {"C–H": 1.08, "C–F": 1.37, "C–Br": 1.93}, "neighbours": {"C1 and C2": "1 H at 1.08 to 1.09 Å and 3 C at 1.48 to 1.54 Å", "C3": "1 F at 1.37 Å, 2 C at 1.48 Å and 1 Br at 1.93 Å", "C4": "2 H at 1.09 Å (106° apart) and 2 C at 1.51 Å (C–C–C 116°)", "H1, H2, H3 and H4": "1 C at 1.08 to 1.09 Å", "Br": "1 C at 1.93 Å", "F": "1 C at 1.37 Å"}, "lowest_mixture_of_other_formulas": [{"formula": "C", "share_of_atoms": 0.35}, {"formula": "CH4", "space_group": "I-43m", "share_of_atoms": 0.25, "formation_energy_eV_per_atom": -0.258, "structure_is_from": "the Materials Project"}, {"formula": "HBr", "space_group": "Cmc2_1", "share_of_atoms": 0.2, "formation_energy_eV_per_atom": -0.264, "structure_is_from": "the Materials Project"}, {"formula": "HF", "space_group": "Cmc2_1", "share_of_atoms": 0.2, "formation_energy_eV_per_atom": -1.678, "structure_is_from": "our own calculations"}], "energy_above_that_mixture_meV_per_atom": 263}, "measured": ["Measured at 295 K: a = 6.266 Å, b = 6.373 Å, c = 12.361 Å and β = 109.76° (Sedenkova et al., Org. Biomol. Chem., 2017; COD 7155929). The relaxed volume is 7.4% smaller. In the measured cell, the relaxed fractional coordinates put every atom but H within 0.16 Å of its measured place, and every H within 0.22 Å. A measured place of H is often rough, above all where it was found with X-rays, which hardly see H and put it too near the atom that it is bonded to.", "Measured: volume 11.61 Å³/atom (295 K, diffraction)."], "notes_on_the_results": {"notes": ["DFT reaches this structure both by itself and after a learned potential has taken the relaxation's first steps. No distortion of lower symmetry was looked for, except any that an order of spins or orbitals brings, so the crystal may be unstable against one.", "Its volume ends 7% smaller than in the measured structure from which it began. The calculation leaves out thermal and zero-point expansion.", "The strongest bonds, judged by their lengths, form separate C₈H₈Br₂F₂ groups, and the shortest contact between those is H–F at 2.34 Å. Between atoms other than H it is Br–F at 3.09 Å.", "The formation energy is relative to graphite, H₂ molecules, solid Br₂ and F₂ molecules.", "No moments survive from a start with parallel spins.", "The band gap is direct, at Γ."]}, "run_times": {"relaxation_and_ground_state": ["The learned potential PET-MAD, first guess at the structure, which DFT may not use (40 atoms): 17 s on 4 vCPUs (Intel Xeon).", "r²SCAN+rVV10 single point, 2 runs (40 atoms, 24 k-points, spin-polarised): 9 to 10 s each on 16 vCPUs (AMD EPYC).", "r²SCAN+rVV10 relaxation, 4 runs (40 atoms): from 9 s (90 k-points, 2 steps) to 20 s (24 k-points, 13 steps) on 16 vCPUs (AMD EPYC), summing to 60 s.", "r²SCAN+rVV10 single point with band energies, 2 runs (40 atoms, 24 k-points): 6 s (bands at 6 k-points) and 12 s (bands at 72 k-points) on 16 vCPUs (AMD EPYC).", "Together these used 27 vCPU-minutes."]}}